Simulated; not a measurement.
{"formula": "UB2O6", "space_group": "C2/c", "property": "effective masses", "method": {"name": "r²SCAN+rVV10 without spin–orbit coupling or phonons, as the bare bands' conductivity masses, averaged over each edge's carriers at 300 K", "program": "The DFT code and BoltzTraP2 26.3.1"}, "notes": ["The layers lie in the ab plane.", "A carrier's mass is the harmonic mean over directions.", "The distance to the next band is the least at one k-point, among the states within 0.1 eV of the edge.", "Values are capped at 50 mₑ. A heavier mass is only rough, and the interpolation's noise can make it far too light.", "In reality an actinide's 5f bands are much changed by spin–orbit coupling and by correlation, which are left out, so the figures for any edge that is made of them are only a rough guide.", "Coordinates of k are in the reciprocal axes of the conventional cell.", "The remaining notes are on the crystal's structure and ground state.", "Where empty 5f levels set the gap, that in r²SCAN+rVV10 can be far narrower than a hybrid functional's, and we haven't tested it against measurement.", "With spin–orbit coupling a gap in r²SCAN+rVV10 is usually too narrow, so it needn't be nearer the real one than the gap without."], "caution": "Some of these results are doubtful; see the notes after them.", "structure": {"cell": {"a": 12.511, "b": 4.169, "c": 10.215, "beta": 122.77}, "sites": [["U", "4e", 0, 0.2255, 0.25], ["B", "8f", 0.1998, 0.3682, 0.7511], ["O", "8f", 0.0913, 0.2307, 0.4565], ["O", "8f", 0.1046, 0.2586, 0.7608], ["O", "8f", 0.1994, 0.3021, 0.233]], "relaxed_in": "r²SCAN+rVV10", "starting_structure": "a measured one from the Crystallography Open Database"}, "values": {"electron_mass_mₑ": 29, "electron_masses_by_direction_mₑ": {"along b": 11, "along a": "over 50", "normal to the ab plane": "over 50"}, "electron_mass_within_layers_mₑ": 20, "electron_density_of_states_mass_mₑ": 35, "effective_density_of_conduction_states_at_300_K_per_cm3": 5.2e+21, "conduction_bottom_at": "zone-boundary point k = (1, 0, 0)", "distance_to_the_next_conduction_band_eV": 0.0, "hole_mass_mₑ": 5.9, "hole_masses_by_direction_mₑ": {"along b": 4.1, "along c": 4.5, "normal to the bc plane": 25}, "hole_mass_within_layers_mₑ": 6.0, "hole_density_of_states_mass_mₑ": 6.3, "effective_density_of_valence_states_at_300_K_per_cm3": 3.9e+20, "valence_top_at": "Γ", "distance_to_the_next_valence_band_eV": 0.0}, "ground_state": {"method": "r²SCAN+rVV10", "program": "dft", "energy_above_hull_meV_per_atom": 0, "magnetic_order": "none"}, "notes_on_the_results": {"notes": ["The conduction band comes within 0.02 eV of its bottom at Γ too.", "Electrons, whose edge lies at the zone-boundary point k = (1, 0, 0): 11.3 mₑ along b, 76 along a and 720 normal to the ab plane, with a harmonic mean of 29.1. Within the layers the mass runs from 11.3 mₑ along b to 76 along a, with a harmonic mean of 19.6, or 18.4 with the heavier counted as 50. Their band comes within 0.02 eV of that edge at Γ, where the gap counts as direct. Their density-of-states mass, with all bands and valleys, is 34.8 mₑ. At the edge's own wavevector, the next band lies 0.02 eV higher. Among the states within 0.1 eV of the edge, that vertical distance falls to zero."], "on_the_method": {"known_error": "We have no test on bands as narrow as its electrons' and holes', whose masses depend strongly on the functional, and whose real carriers often hop as small polarons."}}, "run_times": {"this_property": ["r²SCAN+rVV10 single point with band energies, 5 runs (18 atoms, 48 k-points): from 11 s (bands at 60 k-points) to 21 s (bands at 320 k-points) on 16 vCPUs (AMD EPYC), summing to 81 s.", "r²SCAN+rVV10 single point with band energies (18 atoms, 48 k-points, bands at 1 k-point): 39 s on 4 vCPUs (Intel Xeon).", "BoltzTraP2, band interpolation and Boltzmann transport (18 atoms, 12 bands, 364 irreducible k-points): 9 s on 4 vCPUs (Intel Xeon).", "Together these used 25 vCPU-minutes."]}}